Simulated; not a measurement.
{"formula": "Bi2SnS4", "space_group": "C2/m", "property": "refractive index and optical absorption", "method": {"name": "r²SCAN+rVV10 by independent particles, moved to HSE06's gap, without excitons, local fields, phonons or spin–orbit coupling", "program": "dft", "known_error": "In our test on PbTe, whose gap spin–orbit coupling nearly closes, this method falsely made it a solar cell of 28% efficiency."}, "notes": ["If p, d or f levels of Bi form a band edge, spin–orbit coupling mixes them, which can shrink the spread between polarisations.", "The onsets share the error of HSE06's gap. In our tests on 56 compounds of Tl, Pb or Bi, HSE06 without spin–orbit coupling missed the measured gap by 0.5 eV on average, and was usually too wide.", "Coordinates of k are in the reciprocal axes of the conventional cell.", "The remaining notes are on the crystal's structure and ground state.", "The ground state's two gaps alone don't show whether spin–orbit coupling has inverted the bands.", "Without spin–orbit coupling, the gap in r²SCAN+rVV10 of a compound of Pb, Bi or Po can be far wider than the real one, as it is in PbTe and Bi₂Te₃.", "With spin–orbit coupling a gap in r²SCAN+rVV10 is usually too narrow, unless the bands are inverted, so it needn't be nearer the real one than the gap without."], "caution": "Some of these results are doubtful; see the notes after them.", "structure": {"cell": {"a": 13.392, "b": 3.996, "c": 14.952, "beta": 116.84}, "sites": [["Bi", "4i", 0.2103, 0, 0.3654], ["Bi", "4i", 0.3456, 0, 0.145], ["Sn", "2a", 0, 0, 0], ["Sn", "2c", 0, 0, 0.5], ["S", "4i", -0.0005, 0, 0.8117], ["S", "4i", 0.1905, 0, 0.6931], ["S", "4i", 0.3308, 0, 0.9591], ["S", "4i", 0.389, 0, 0.5583]], "relaxed_in": "r²SCAN+rVV10", "starting_structure": "a calculated one from the Open Quantum Materials Database"}, "values": {"refractive_index_at_long_wavelengths": 3.93, "electronic_permittivity": 15.4, "refractive_index_at_589_nm": 4.38, "refractive_index_at_589_nm_by_polarisation": {"along b": 4.64, "nearly perpendicular to the ab plane": 3.75, "at 3° from a": 4.83}, "birefringence_at_long_wavelengths": 0.579, "birefringence_at_589_nm": 1.078, "abbe_number": null, "onset_of_direct_absorption_at_1_per_μm_eV": 1.24, "onset_above_band_gap_eV": 0.17, "onset_of_direct_absorption_at_10_per_μm_eV": 1.56, "direct_absorption_at_589_nm_per_μm": 43, "efficiency_of_an_ideal_solar_cell_0.5_μm_thick_by_direct_absorption_percent": 27.7}, "ground_state": {"method": "r²SCAN+rVV10", "program": "dft", "energy_above_hull_meV_per_atom": 45, "magnetic_order": "none"}, "notes_on_the_results": {"notes": ["Spin–orbit coupling takes much of HSE06's gap, so this spectrum, which lacks it, may be far from the real one.", "Every transition is moved up by 0.25 eV, which makes the least direct gap 1.14 eV, as in HSE06. The band gap in HSE06 is 1.07 eV, and without phonons nothing is absorbed between the two.", "The transition across r²SCAN+rVV10's least direct gap, at the zone-boundary point k = (1, 0, −0.5), is allowed: its Kane energy 2|p|²/m is 1.14 eV, as a mean over polarisations.", "Some polarisation reaches 1 per μm at 1.15 eV, and at 1.39 eV all of them do, a spread of 0.24 eV. The first polarisation lies at 27° from c and the last along b, 90° apart.", "Up to 8 eV, the mean ε₂, smoothed by 0.1 eV, has peaks of 16 at 2.1 eV and 23 at 3.6 eV.", "Light of 589 nm lies above the direct gap, so the index there is the real part of a complex one, which we haven't tested and which can change fast with the wavelength. The mean index doesn't rise from 656 nm to 486, where it is 4.72 and 3.86, so it has no Abbe number.", "Sunlight (AM1.5G) offers 44.8 mA/cm² above the band gap of 1.07 eV, of which a film 500 nm thick on a mirror, with no reflection at its front, absorbs 38.9 by direct transitions. With only the radiative loss of a perfect absorber with that gap, a film's efficiency would be 27.7%.", "Spin–orbit coupling, which is left out, narrows the least direct gap by 0.40 eV, and may move the onsets by as much. A solar cell's efficiency could be far from this one.", "Spin–orbit coupling may invert these bands, which would make this spectrum's edge false.", "The remaining notes are on the crystal's structure and ground state.", "Another structure of this formula, one built by analogy with a form of PbBi₂S₄, in space group Pnma, lies 23 meV per atom below the crystal."]}, "run_times": {"this_property": ["HSE06 single point with band energies (14 atoms, 54 k-points, bands at 10 k-points): 26 s on 32 vCPUs (Intel Xeon).", "r²SCAN+rVV10 single point with independent-particle optics (14 atoms, 135 k-points, 133 bands, k·p interpolation between the k-points): 28 s on 16 vCPUs (AMD EPYC).", "r²SCAN+rVV10 single point with independent-particle optics (14 atoms, 135 k-points, 1 k-point for the optics, 22 empty bands): 18 s on 16 vCPUs (AMD EPYC).", "Together these used 26 vCPU-minutes."]}}